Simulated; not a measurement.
{"formula": "RbNa2AuO2", "space_group": "Pnnm", "property": "refractive index and optical absorption", "method": {"name": "r²SCAN by independent particles, moved to HSE06's gap, without excitons, local fields, phonons or spin–orbit coupling", "program": "dft", "known_error": "In our tests on 54 crystals with direct gaps over 1.2 eV, it missed the refractive index measured below the gap by 3% on average, while Abbe numbers were about a quarter too high, and absorption near the edge was often only half the measured."}, "notes": ["If p, d or f levels of Au form a band edge, spin–orbit coupling mixes them, which can brighten a weak or forbidden transition, though not one that parity forbids, and can shrink the spread between polarisations.", "The onsets share the error of HSE06's gap. In our tests on 150 semiconductors to which it gave 1 to 4 eV, HSE06 missed the measured gap by 0.3 eV on average, and was up to about 1 eV too narrow in ionic ones.", "Coordinates of k are in the reciprocal axes of the conventional cell.", "The remaining notes are on the crystal's structure and ground state.", "In our tests on compounds of Rh, Ir, Pd, Pt or Au with oxygen or a halogen, the gap in r²SCAN was typically 30 to 50% narrower than HSE06's, which may itself be too wide.", "With spin–orbit coupling a gap in r²SCAN is usually too narrow, so it needn't be nearer the real one than the gap without."], "caution": "Some of these results are doubtful; see the notes after them.", "values": {"refractive_index_at_long_wavelengths": 1.87, "electronic_permittivity": 3.51, "refractive_index_at_589_nm": 1.94, "refractive_index_at_589_nm_by_polarisation": {"along a": 1.94, "along b": 2.0, "along c": 1.87}, "birefringence_at_long_wavelengths": 0.104, "birefringence_at_589_nm": 0.121, "abbe_number": 18, "onset_of_direct_absorption_at_1_per_μm_eV": 3.67, "onset_above_band_gap_eV": 0.21, "onset_of_direct_absorption_at_10_per_μm_eV": 4.04, "direct_absorption_at_589_nm_per_μm": 0, "efficiency_of_an_ideal_solar_cell_0.5_μm_thick_by_direct_absorption_percent": 0.8}, "structure": {"cell": {"a": 5.631, "b": 9.89, "c": 4.046}, "sites": [["Rb", "2a", 0, 0, 0], ["Na", "4g", 0.4334, 0.2267, 0], ["Au", "2c", 0, 0.5, 0], ["O", "4g", 0.2249, 0.658, 0]], "relaxed_in": "r²SCAN", "starting_structure": "a measured one from the Crystallography Open Database"}, "ground_state": {"method": "r²SCAN", "program": "dft", "energy_above_hull_meV_per_atom": 0, "magnetic_order": "none"}, "notes_on_the_results": {"notes": ["Every transition is moved up by 0.88 eV, which makes the least direct gap 3.49 eV, as in HSE06. The band gap in HSE06 is 3.46 eV, and without phonons nothing is absorbed between the two.", "The transition across r²SCAN's least direct gap, at a point near k = (0, 0, 0.46), is forbidden or nearly so: its Kane energy 2|p|²/m is under 0.01 eV. The first transition at that point whose mean Kane energy is 1 eV or more lies 1.06 eV higher.", "Some polarisation reaches 1 per μm at 3.64 eV, and at 3.73 eV all of them do, a spread of 0.08 eV. By axis, it is first reached at 3.65 eV along a, 3.64 eV along b and 3.73 eV along c.", "Up to 10 eV, the mean ε₂, smoothed, has peaks of 4.9 at 5.8 eV and 3.9 at 7.5 eV.", "Spin–orbit coupling, which is left out, narrows the least direct gap by 0.23 eV, and may move the onsets by as much."]}, "run_times": {"this_property": ["HSE06 single point with band energies (12 atoms, 48 k-points, bands at 4 k-points): 20 s on 16 vCPUs (AMD EPYC).", "r²SCAN single point with independent-particle optics, 2 runs (12 atoms, 105 k-points): 17 s (1 k-point for the optics, 22 empty bands) and 4.8 min (45 empty bands) on 4 vCPUs (AMD EPYC).", "Together these used 25 vCPU-minutes."]}}